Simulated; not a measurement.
{"formula": "Na2ZnSn2S6", "space_group": "Fdd2", "property": "the band gap as a Kohn–Sham gap plus an explicit derivative discontinuity", "method": {"name": "the GLLB-SC potential, starting from the crystal as relaxed in r²SCAN+rVV10", "program": "GPAW 26.7.0", "run_in": "GLLB-SC", "in_general": "Kuisma and colleagues' potential (2010) models exact exchange, and jumps when an electron is added. It runs self-consistently on the ground state's structure, in any antiferromagnetic order, without spin–orbit coupling. Against measured gaps (Tran and Blaha's list, 2017), at measured cells, ours err by 0.35 eV without bias for 29 common s–p semiconductors. They average 0.8 eV too high for 19 wide-gap insulators, and 0.9 too low for four copper(I) compounds. GPAW gives the levels and the discontinuity, and our own scripts find the band edges. Any check in JDFTx uses pseudopotentials from an atomic solver of our own, since it can't read GPAW's files."}, "structure": {"cell": {"a": 13.008, "b": 23.448, "c": 7.241}, "sites": [["Na", "16b", 0.0785, 0.2005, 0], ["Zn", "8a", 0, 0, 0.2376], ["Sn", "16b", 0.1225, 0.1111, 0.5143], ["S", "16b", 0.0372, 0.4208, 0.5545], ["S", "16b", 0.0547, 0.3629, 0.0762], ["S", "16b", 0.1044, 0.2648, 0.6724]], "relaxed_in": "r²SCAN+rVV10", "starting_structure": "a measured one from the Crystallography Open Database"}, "values": {"band_gap_in_GLLB-SC_in_eV": 3.45, "excess_of_the_least_direct_gap_over_the_band_gap_in_GLLB-SC_in_eV": 0}, "notes_on_the_results": {"notes": ["Band gap in GLLB-SC, by GPAW, on the structure that r²SCAN+rVV10 gave: 3.45 eV, direct, at Γ.", "The Kohn–Sham levels lie 2.41 eV apart, and the derivative discontinuity raises the empty ones by 1.04 eV.", "Band gap in r²SCAN+rVV10 itself, by our DFT code in the ground state: 2.18 eV, direct, at Γ."]}, "run_times": {"this_calculation": ["GPAW, GLLB-SC ground state and band-edge search (22 atoms, 20 k-points): 27 min on 16 vCPUs (AMD EPYC)."]}}